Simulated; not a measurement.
{"title": "On Ni(111) with an adatom, one Ni atom takes 2 Cl and then 2 NH₃", "sort": "ligands on a metal's adatom", "process": "A model of a step in thermal atomic layer etching. Materials and reagents are varied systematically, so this pair needn't be a known or workable etch.", "surface": "Ni(111) with an adatom. The reacting atom is the added Ni. It starts with 3 Ni as neighbours.", "notation": "Each energy is that of its equation's right side less the left, so it's negative where energy is released. What isn't in square brackets is a gas.", "series": [{"series": "On metals with an adatom, a metal atom takes 2 Cl and then 2 NH₃", "what_changes": "the surface", "here": "Ni(111) with an adatom"}, {"series": "On a face-centred cubic metal's (111) face with an adatom, a metal atom takes 2 Cl and then 2 NH₃", "what_changes": "the metal", "here": "Ni"}, {"series": "On Ni(111) with an adatom, one Ni atom takes 2 Cl and then 2 of a neutral base", "what_changes": "the ligand", "here": "NH₃"}, {"series": "On Ni(111) with an adatom, one Ni atom takes 2 Cl and then one NH₃ after another", "what_changes": "their number", "here": 2}], "method": {"slab": "The slab was cut from the crystal at r²SCAN+rVV10's lattice, with 3 atomic layers, of which the lowest is held at the bulk's places. One further atom sits where the crystal would go on. For this record DFT relaxed all but the 25 held atoms of the slab's 76 (Ni₇₆), in a periodic cell of 12.25 by 12.25 Å at 60° (1.30 nm²) that is 25 Å high.", "dft": "Plane-wave PAW DFT in our DFT code, with a cutoff of 570 eV (around which the plane waves fade out), a 3×3 mesh of k-points centred on Γ, Gaussian smearing of 0.1 eV and a dipole correction. Each gas is one molecule in a box, at the same cutoff. Structures were converged on r²SCAN+rVV10's own forces, to 0.03 eV/Å unless a doubt says otherwise, by our optimiser, in which a learned potential only chooses the next point. Each energy is then a single point with a search for lower electronic states, magnetic ones included. That search keeps the metal's magnetic order.", "search": "Each changed surface was searched with the potential PET-MAD-S 1.6, learned from r²SCAN without spin, with D3(BJ) added, in 144 relaxations from random starts, short hot dynamics and ligands placed anew. The lowest forms were then annealed and ranked again by a second learned potential, for further starts. Only forms in which every ligand is whole and bonded to the reacting atom, and no other metal atom has moved by over 1.6 Å, were counted. Each ligand also had to be no more than 0.3 Å further from the adatom than from the terrace. Molecules' shapes and spins were searched with the learned potential OrbMol-v2. DFT relaxed the lowest one or few of each, and its own lowest is given. A lower form may exist.", "crystal": "The bulk crystal is Ni in the space group Fm-3m, relaxed in r²SCAN+rVV10, with a 23×23×23 mesh of k-points."}, "known_errors": ["This sort of step hasn't been checked against measurements on surfaces.", "A search with twice the effort and another seed led DFT to a form of one of the changed surfaces over 0.1 eV lower in 11 of 46 repeated cases (by up to 1.33 eV). Those repeats were made without any deeper search. On halides, slabs with 1.5 to 2.1 times the atoms changed 12 cases' energies by 0.076 eV on average (2.1% of their mean size), and by at most 0.22. VASP, on the same structures and where it found the same total moments, changed 26 cases' energies by 0.035 eV on average (1.3% of their mean size), and by at most 0.18. A finer k-mesh changed 24 cases' energies by 0.007 eV on average (0.2% of their mean size), and by at most 0.08.", "Molecules and crystals passed our check of the changes between like cases, against measured or tabulated enthalpies, which include the vibrations that these energies lack. r²SCAN+rVV10's mean errors, with their shares of the enthalpies' mean size, were 0.17 eV (5%) for 19 sublimations of halides, 0.10 eV (9%) for 13 gaseous dimers and adducts, 0.31 eV (33%) for 9 gas reactions that each exchange two to four F for Cl (half of it from InF₃ alone) and 0.33 eV (35%) for 4 reactions that form gaseous acetylacetonates. In the first two groups its values mostly lie above the enthalpies. On r²SCAN+rVV10's structures the four shares were 4, 8, 50 and 52% in HSE06-D3(BJ); 11, 10, 39 and 46% in rev-vdW-DF2; 43, 42, 41 and 53% in RPBE; 4, 5, 35 and 24% in ωB97M-V.", "Energies are electronic ones, extrapolated to no smearing, with no zero-point, thermal or entropy terms and no spin–orbit coupling. They hold for this slab and coverage, and the slab's size wasn't varied for this case.", "These are differences between minima. No barrier was calculated, nor any decomposition of the ligands, and each gas is the one written molecule, though some would condense or form larger ones."], "values": [{"quantity": "energy of the whole removal from this site", "definition": "[the starting surface] + 2 HCl + 2 NH₃ → [the surface without its Ni atom] + NiCl₂(NH₃)₂ + H₂", "eV": {"r²SCAN+rVV10": -2.7, "rev-vdW-DF2": -2.32, "RPBE": -1.91}}, {"quantity": "energy of the whole removal from the bulk crystal", "definition": "[one Ni atom's share of the bulk crystal] + 2 HCl + 2 NH₃ → NiCl₂(NH₃)₂ + H₂", "eV": {"r²SCAN+rVV10": -1.39, "rev-vdW-DF2": -1.18, "RPBE": -0.92}}], "notes": ["DFT gave no minimum for the Ni atom with 2 Cl and 2 NH₃ on it. As it relaxed the proposed forms, a ligand was no longer bonded to the reacting atom. So the values that need it aren't given.", "In the search for the surface with 2 Cl and 1 NH₃ on its Ni atom, the learned potential met a form 0.28 eV below its own lowest, in which a ligand was no longer bonded to the reacting atom, and which DFT didn't calculate. That form was passed over, so the state may be metastable.", "For NiCl₂(NH₃)₂, a form whose total moment is 2 μB larger lies only 0.13 eV higher in r²SCAN+rVV10. The other methods didn't calculate it."], "states": {"about": "All of these are r²SCAN+rVV10's, unless a key names another method. An atom's number is its place in the cell, and a bonded neighbour is any atom within about 1.3 times the sum of the covalent radii. Atoms' moments are Hirshfeld's. Where a molecule has no bound empty level, its LUMO is a state of its box. A d band's centre is taken from 10 eV below the Fermi level to 5 eV above. The dipole is the whole cell's, and is positive where its positive end is on top. Numbers differ from state to state. Positions are those of the reacting atom, its ligands and their bonded neighbours, or of the atoms around a vacancy, with the vacuum along +z.", "each": [{"state": "the starting surface", "formula": "Ni₇₆", "bonded_neighbours_Å": {"Ni76": "Ni68 2.29, Ni63 2.29, Ni64 2.29"}, "bonds_that_tie_it_to_the_surface_Å": {"Ni76": [2.29, 2.29, 2.29]}, "bader_charges_e": {"Ni76": 0.11}, "moments_muB": {"cell": 57.76, "Ni76": 0.97}, "work_function_eV": 4.6, "d_band_centres_from_the_fermi_level_eV": {"Ni76": -1.44}, "cell's_moment_by_method_muB": {"r²SCAN+rVV10": 57.8, "rev-vdW-DF2": 52.6, "RPBE": 52.8}, "dipole_e_Å": 0.22, "positions_Å": "Ni63 7.34 4.24 9.96; Ni64 9.81 4.24 9.96; Ni68 8.58 6.38 9.96; Ni76 8.57 4.95 11.76"}, {"state": "the surface with 2 Cl and 1 NH₃ on its Ni atom", "formula": "Ni₇₆NH₃Cl₂", "other_starts_relaxed_by_dft_lie_higher_by_eV": [0.0, 0.12], "bonded_neighbours_Å": {"Ni76": "N79 2.03, Cl78 2.25, Cl77 2.37, Ni64 2.36, Ni69 2.40, Ni65 2.65"}, "bonds_that_tie_it_to_the_surface_Å": {"Ni76": [2.36, 2.4, 2.65]}, "ligands'_bonds_to_metal_atoms_Å": ["Cl: Cl77–Ni65 2.36, Cl77–Ni70 2.35, Cl77–Ni76 2.37", "Cl: Cl78–Ni68 2.27, Cl78–Ni76 2.25", "NH₃: N79–Ni76 2.03"], "rise_from_its_starting_place_Å": 0.15, "bader_charges_e": {"Ni76": 0.62, "Cl77": -0.57, "Cl78": -0.57, "N79": -1.08, "sum over the ligands": -1.02}, "moments_muB": {"cell": 57.55, "Ni76": 0.99, "Cl77": 0.07, "Cl78": 0.06, "N79": 0.03}, "work_function_eV": 4.17, "d_band_centres_from_the_fermi_level_eV": {"Ni76": -1.8}, "dipole_e_Å": 0.53}, {"state": "NH₃", "formula": "NH₃", "bader_charges_e": {"N1": -1.05}}, {"state": "the surface without its Ni atom", "formula": "Ni₇₅", "moments_muB": {"cell": 57.36}, "work_function_eV": 4.89, "dipole_e_Å": 0.0}, {"state": "NiCl₂(NH₃)₂", "formula": "NiN₂H₆Cl₂", "other_starts_relaxed_by_dft_lie_higher_by_eV": [0.13], "bonded_neighbours_Å": {"Ni1": "N4 1.90, N8 1.90, Cl2 2.15, Cl3 2.16"}, "bader_charges_e": {"Ni1": 0.86, "Cl2": -0.63, "Cl3": -0.63, "N4": -1.04, "N8": -1.04}, "homo_lumo_gap_eV": {"r²SCAN+rVV10": 1.99}, "positions_Å": "Ni1 8.57 8.05 8.11; Cl2 9.06 9.51 9.62; Cl3 8.09 6.59 6.60; N4 10.02 6.96 8.68; H5 9.67 6.03 8.92; H6 10.48 7.37 9.48; H7 10.68 6.85 7.92; N8 7.12 9.12 7.52; H9 7.21 9.29 6.52; H10 7.09 9.99 8.03; H11 6.25 8.61 7.65"}, {"state": "HCl", "formula": "HCl", "bonded_neighbours_Å": {"H1": "Cl2 1.28"}, "bader_charges_e": {"H1": 0.29, "Cl2": -0.29}}, {"state": "H₂", "formula": "H₂", "bonded_neighbours_Å": {"H1": "H2 0.74"}, "bader_charges_e": {"H1": 0.0, "H2": 0.0}}]}, "run_times": ["r²SCAN+rVV10 relaxation in our DFT code, with the learned potential PET-MAD choosing the steps, 8 runs (75 to 86 atoms): 393 to 4,315 s each on 32 vCPUs (AMD EPYC, Intel Xeon).", "r²SCAN+rVV10 single point in our DFT code, with a search for lower electronic states, 8 runs (75 to 86 atoms): 410 to 1,941 s each on 32 vCPUs (AMD EPYC, Intel Xeon).", "rev-vdW-DF2 single point in our DFT code, with a search for lower electronic states, 3 runs (75 to 82 atoms): 137 to 255 s each on 32 vCPUs (AMD EPYC).", "RPBE single point in our DFT code, with a search for lower electronic states, 3 runs (75 to 82 atoms): 139 to 199 s each on 32 vCPUs (AMD EPYC).", "search for low forms with the learned potential PET-MAD and D3(BJ), 5 runs (75 to 86 atoms): 939 to 1,304 s each on 16 vCPUs (AMD EPYC, Intel Xeon).", "anneals by molecular dynamics, and relaxations with a learned potential, and not DFT, 3 runs (75 to 86 atoms): 72 to 129 s each on one shared H100.", "search for a molecule's low forms with the learned potential OrbMol-v2, 4 runs (2 to 11 atoms): 9 to 25 s each on 8 vCPUs (AMD EPYC).", "r²SCAN+rVV10 relaxation of a molecule in our DFT code, with the learned potential OrbMol-v2 choosing the steps, 5 runs (2 to 11 atoms): 10 to 100 s each on 16 vCPUs (AMD EPYC).", "r²SCAN+rVV10 single point of a molecule in our DFT code, with a search for lower electronic states, 4 runs (2 to 11 atoms): 36 to 163 s each on 8 vCPUs (AMD EPYC).", "rev-vdW-DF2 single point of a molecule in our DFT code, with a search for lower electronic states, 4 runs (2 to 11 atoms): 16 to 86 s each on 8 vCPUs (AMD EPYC).", "RPBE single point of a molecule in our DFT code, with a search for lower electronic states, 4 runs (2 to 11 atoms): 8 to 43 s each on 8 vCPUs (AMD EPYC).", "r²SCAN+rVV10 single point of a molecule in our DFT code, with a search for lower electronic states (11 atoms): 78 s on 16 vCPUs (Intel Xeon).", "r²SCAN+rVV10 single point of the bulk crystal in our DFT code, with a search for lower electronic states (1 atoms): 4 s on 16 vCPUs (AMD EPYC).", "rev-vdW-DF2 single point of the bulk crystal in our DFT code, with a search for lower electronic states (1 atoms): 5 s on 16 vCPUs (AMD EPYC).", "RPBE single point of the bulk crystal in our DFT code, with a search for lower electronic states (1 atoms): 5 s on 16 vCPUs (AMD EPYC)."]}